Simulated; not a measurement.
{"formula": "Fr2RbFeF6", "space_group": "Fm-3m", "property": "relaxed structure and formation energy", "method": {"name": "r²SCAN+U (U = 2.5 eV on Fe)", "program": "dft", "known_error": "On oxides and halides with a U in our tests, it missed measured formation enthalpies by 0.03 eV per atom and volumes by 1% on average."}, "notes": ["DFT took every step of the relaxation. No distortion of lower symmetry was looked for, except any that an order of spins or orbitals brings, so the crystal may be unstable against one.", "The values with spin–orbit coupling rest on a further run, with no atom moved and the spins started along c. All the others leave it out.", "The hull is built from a list of measured and predicted phases of these elements, in the same method. Most of those were relaxed by a learned potential and then loosely by DFT, which in a few left the potential's cell as it was.", "The energies of the metals with a U, and of O₂, F₂ and Cl₂, each have a shift that is fitted to measured formation enthalpies.", "In our tests on fluorides of Cr and Co, the method favoured the metal's higher valence by about 0.2 eV per metal atom, which bears on the energy above the hull.", "The formation energy is relative to bcc Fr (a calculated form, as the solid has never been made), bcc Rb, Fe's fitted energy and F₂'s fitted energy.", "Our list of phases has no other structure of this formula, so none was compared.", "Nearly all the compounds of Fr from which the hull is built are copies of like elements' compounds, so a missing competing phase is likelier than usual.", "Francium has no stable isotope, so this crystal is radioactive.", "In our tests on five chlorides and bromides, the gap in r²SCAN with a U was up to 1.5 eV too narrow. We have tested no fluoride, whose gap may be several eV too narrow.", "r²SCAN+U can choose the wrong magnetic order, or give one to a crystal that really has none."], "caution": "Some of these results are doubtful; see the notes after them.", "structure": {"cell": {"a": 9.31}, "sites": [["Fr", "8c", 0.25, 0.25, 0.25], ["Rb", "4a", 0, 0, 0], ["Fe", "4b", 0.5, 0.5, 0.5], ["F", "24e", 0.2905, 0, 0]], "relaxed_in": "r²SCAN+U (U = 2.5 eV on Fe)", "before_relaxation": {"source": "a guess, made by putting other elements into another crystal's structure, with its cell estimated from like compounds, by learned potentials and a fit to DFT's volumes", "space_group": "Fm-3m", "cell": {"a": 9.354}, "sites": [["Fr", "8c", 0.25, 0.25, 0.25], ["Rb", "4a", 0, 0, 0], ["Fe", "4b", 0.5, 0.5, 0.5], ["F", "24e", 0.2889, 0, 0]]}}, "values": {"formation_energy_eV_per_atom": -2.922, "energy_above_hull_meV_per_atom": 0, "band_gap_eV": 3.94, "gap_is_direct": false, "least_direct_gap_eV": 4.93, "density_g_per_cm3": 5.77, "volume_Å3_per_atom": 20.17, "magnetic_order": "ferromagnetic", "kind_of_order_is_decided_in_this_method": false, "net_moment_μB_per_formula_unit": 5.0, "formation_energy_with_spin_orbit_eV_per_atom": -2.921, "band_gap_with_spin_orbit_eV": 3.93, "dimensions_of_bonding": 3, "is_polar": false, "nearest_neighbours_Å": {"Fe–F": 1.95, "Rb–F": 2.7, "Fr–F": 3.31}, "neighbours": {"Fr": "12 F at 3.31 Å [distorted FrF₁₂ cuboctahedron]", "Rb": "6 F at 2.70 Å [RbF₆ octahedron]", "Fe": "6 F at 1.95 Å [FeF₆ octahedron]", "F": "1 Fe at 1.95 Å, 1 Rb at 2.70 Å and 4 Fr at 3.31 Å"}, "lowest_mixture_of_other_formulas": [{"formula": "Fr3FeF6", "space_group": "P2_1/c", "share_of_atoms": 0.667, "formation_energy_eV_per_atom": -2.866, "structure_is_by_analogy": true}, {"formula": "Rb3FeF6", "space_group": "P2_1/c", "share_of_atoms": 0.333, "formation_energy_eV_per_atom": -2.923, "structure_is_by_analogy": true}], "energy_above_that_mixture_meV_per_atom": -37}, "notes_on_the_results": {"notes": ["Another state ties with parallel spins, which are shown by convention.", "The lowest orders that were compared lie within 1 meV per magnetic atom of each other, so in this method the crystal would order only below about 10 K, if at all, unless other pairs of spins couple more strongly.", "The relaxed crystal is itself among the listed phases, one built by analogy with a form of Cs₂RbFeF₆.", "The magnetic order is undecided, since the lowest states are too close to rank with confidence.", "The gap depends on the order: in r²SCAN+U and on the same k-points, another state, with opposed spins and no net moment, has a gap that is 0.13 eV wider.", "Occupations of the d shells' natural orbitals, out of 1 for each spin, with U = 2.5 eV on Fe: Fe, majority 0.99 × 5 and minority 0.21 × 2, 0.08 × 3.", "The band gap runs from the top of the valence bands at L in the majority spin to the bottom of the conduction bands at X in the other. The least direct gap within one spin lies at X."]}, "run_times": {"relaxation_and_ground_state": ["r²SCAN+U single point, 7 runs: from 6 s (10 atoms, 4×4×4 k-mesh, spin-polarised, light settings) to 26 s (10 atoms, 6×6×6 k-mesh, spin-polarised) on 4 vCPUs, summing to 93 s.", "r²SCAN+U single point (20 atoms, 108 k-points, spin-polarised): 23 s on 16 vCPUs (Intel Xeon).", "r²SCAN+U relaxation (10 atoms, 4×4×4 k-mesh, spin-polarised, 5 steps): 34 s on 4 vCPUs (AMD EPYC).", "r²SCAN+U single point with band energies, 4 runs (10 atoms, spin-polarised): from 10 s (3×3×3 k-mesh, bands at 13 k-points) to 19 s (6×6×6 k-mesh, bands at 34 k-points) on 4 vCPUs (AMD EPYC), summing to 62 s.", "r²SCAN+U+SOC single point with band energies (10 atoms, 3×3×3 k-mesh, bands at 13 k-points): 55 s on 4 vCPUs (AMD EPYC).", "Together these used 22 vCPU-minutes."]}}